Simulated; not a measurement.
{"formula": "KMgVBr6", "space_group": "C2/c", "property": "effective masses", "method": {"name": "r²SCAN+U+rVV10 without spin–orbit coupling or phonons, as the bare bands' conductivity masses, averaged over each edge's carriers at 300 K", "program": "The DFT code and BoltzTraP2 26.3.1"}, "notes": ["A carrier's mass is the harmonic mean over directions.", "The distance to the next band is the least at one k-point, among the states within 0.1 eV of the edge.", "A density-of-states mass is that of one band with both spins which would hold as many carriers.", "The moments are held in their order, which a real crystal may have lost at 300 K. Another order, even of nearly the same energy, can halve or double a heavy mass.", "Values are capped at 50 mₑ. A heavier mass is only rough, and the interpolation's noise can make it far too light.", "These masses can depend strongly on the U, and with the same U two codes differed by a quarter in one of our tests. Real carriers in such a crystal may hop as small polarons, which are left out.", "Coordinates of k are in the reciprocal axes of the conventional cell.", "The remaining notes are on the crystal's structure and ground state.", "In our tests on five chlorides and bromides, the gap in r²SCAN with a U was up to 1.5 eV too narrow.", "r²SCAN+U+rVV10 can choose the wrong magnetic order, or give one to a crystal that really has none.", "With a U, an order of the d orbitals can distort a crystal far more than it really does."], "caution": "Some of these results are doubtful; see the notes after them.", "structure": {"cell": {"a": 6.745, "b": 11.691, "c": 14.035, "beta": 90.44}, "sites": [["K", "4a", 0, 0, 0], ["Mg", "4e", 0, 0.3335, 0.25], ["V", "4e", 0, 0.6679, 0.25], ["Br", "8f", 0.1254, 0.4944, 0.8575], ["Br", "8f", 0.1766, 0.1882, 0.8564], ["Br", "8f", 0.1924, 0.1812, 0.3558]], "relaxed_in": "r²SCAN+U+rVV10 (U = 1 eV on V)", "starting_structure": "a calculated one from the Alexandria database"}, "values": {"electron_mass_mₑ": 8.5, "electron_masses_by_direction_mₑ": {"along a": 4.4, "along b": 8.1, "along c": "over 50"}, "electron_density_of_states_mass_mₑ": 5.4, "effective_density_of_conduction_states_at_300_K_per_cm3": 3.1e+20, "conduction_bottom_at": "zone-boundary point k = (0, 1, 0)", "distance_to_the_next_conduction_band_of_its_spin_eV": 0.0, "distance_to_the_conduction_bottom_of_the_other_spin_eV": 1.25, "hole_mass_mₑ": 10, "hole_masses_by_direction_mₑ": {"along b": 8.8, "at 11° from the normal to the ab plane": 9.2, "at 11° from a": 13}, "hole_density_of_states_mass_mₑ": 8.0, "effective_density_of_valence_states_at_300_K_per_cm3": 5.7e+20, "valence_top_at": "Γ", "distance_to_the_next_valence_band_of_its_spin_eV": 0.0, "distance_to_the_valence_top_of_the_other_spin_eV": 0.46}, "ground_state": {"method": "r²SCAN+U+rVV10", "program": "dft", "energy_above_hull_meV_per_atom": 27, "magnetic_order": "ferromagnetic", "kind_of_order_is_decided_in_this_method": false}, "notes_on_the_results": {"notes": ["Electrons, whose edge lies at the zone-boundary point k = (0, 1, 0): 4.43 mₑ along a, 8.07 along b and 220 along c, with a harmonic mean of 8.47. Their density-of-states mass, that of one band with both spins which would hold as many carriers as all their valleys do, is 5.39 mₑ. Two bands of one spin meet at the edge, to within 5 meV. The other spin's edge lies about 1.25 eV higher.", "The gap of these bands, 1.40 eV, is well under HSE06's, 2.64, but HSE06 can overstate the gaps of such compounds, so either may be the nearer.", "The remaining notes are on the crystal's structure and ground state.", "The crystal's relaxation began in space group P-31c with 18 atoms in the primitive cell, and didn't keep that symmetry.", "The magnetic order is undecided, since the lowest states are too close to rank with confidence."], "on_the_method": {"known_error": "We have no test on magnets or on bands as narrow as its electrons' and holes', whose masses depend strongly on the functional and the U, and whose real carriers often hop as small polarons."}}, "run_times": {"this_property": ["r²SCAN+U+rVV10 single point with band energies, 5 runs (18 atoms, 75 k-points, spin-polarised): from 30 s (bands at 34 k-points) to 4.5 min (bands at 320 k-points) on 16 vCPUs (Intel Xeon), summing to 8.4 min.", "BoltzTraP2, band interpolation and Boltzmann transport (18 atoms, 8 bands, 230 irreducible k-points): 5 s on 4 vCPUs (AMD EPYC).", "Together these used 2.2 vCPU-hours."]}}